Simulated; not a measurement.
{"formula": "Hf3Co8Au", "space_group": "P3m1", "property": "magnetocrystalline anisotropy and orbital moments", "method": {"name": "r²SCAN with spin–orbit coupling, in the projected form, by second variation, summed by tetrahedra, without the spins' canting", "program": "dft", "known_error": "On 20 ferromagnetic metals in our tests, given their measured structures and orders, it had the measured easy direction for 16 and the anisotropy constant within a factor of two for 10, but another order can reverse its sign. r²SCAN has no unique form for spins that can tilt. On 60 random magnets with small cells, in the DFT code but with smearing, older PAW data and coarser k-meshes, the spin–orbit part in its multicollinear form, which we trust less, differed from the projected form's by a median of 21%, and had the other sign for 6."}, "notes": ["The anisotropy field is 2K/M, the magnetic hardness is √(K/μ₀M²), and the bound on the energy product is for a coercivity as large as that field.", "With so heavy an element, second variation can be a third off a self-consistent result.", "The anisotropy is for 0 K, and includes the dipolar energy. We haven't tested the orbital moments against measurements.", "An element's sites are numbered as they come in the structure.", "The remaining notes are on the crystal's structure and ground state.", "r²SCAN puts the magnetic metals Cr, Fe and Co too low in energy beside many of their compounds, so one that has been made can seem unstable, most of all where that element is among its competing phases.", "r²SCAN can give a metal moments that are too large, or that the real one lacks, and can choose the wrong order."], "values": {"anisotropy_constant_MJ_per_m3": 1.62, "anisotropy_energy_meV_per_magnetic_atom": 0.2, "easy_axis": "c", "direction_is_clear_of_the_k_point_error": true, "anisotropy_field_T": 5.4, "magnetic_hardness_parameter": 1.89, "bound_on_the_energy_product_kJ_per_m3": 114, "spin_magnetisation_T": 0.76, "orbital_moments_μB": {"spins along c": {"Hf1": -0.024, "Hf2": -0.03, "Hf3": -0.049, "Co1": 0.134, "Co2": 0.115, "Co3": 0.098, "Co4": 0.082}, "spins along a": {"Hf1": -0.029, "Hf2": -0.028, "Hf3": -0.038, "Co1": 0.102, "Co2": 0.085, "Co3": 0.105, "Co4": 0.089}}}, "structure": {"cell": {"a": 4.836, "c": 7.964}, "sites": [["Hf", "1a", 0, 0, 0], ["Hf", "1a", 0, 0, 0.3835], ["Hf", "1b", "1/3", "2/3", 0.5323], ["Co", "1c", "2/3", "1/3", 0.4474], ["Co", "1c", "2/3", "1/3", 0.9548], ["Co", "3d", 0.4971, 0.5029, 0.2025], ["Co", "3d", 0.8319, 0.1681, 0.6976], ["Au", "1b", "1/3", "2/3", 0.8936]], "relaxed_in": "r²SCAN", "starting_structure": "a calculated one from the Alexandria database"}, "ground_state": {"method": "r²SCAN", "program": "dft", "energy_above_hull_meV_per_atom": 35, "magnetic_order": "ferromagnetic"}, "notes_on_the_results": {"notes": ["Spin–orbit coupling is added to the collinear state by second variation. In r²SCAN the spin moments within atomic spheres are Hf1 −0.28, Hf2 −0.30, Hf3 −0.32, Co1 1.63, Co2 1.77, Co3 1.56, Co4 1.62 μB. The magnetic atoms are taken to be those of Co1, Co2, Co3 and Co4.", "The easy axis is c. Spins at right angles to it, along a, cost 0.203 meV per magnetic atom more, so K = 1.62 MJ/m³, to within about 0.26 from the k-points and how they are summed.", "In meV per magnetic atom, the energy along a less that along c is made of +0.138 from spin–orbit coupling in second variation with smearing, +0.065 from removing the smearing and +0.001 from the dipolar fields between the atoms (without a sample's shape). Half the change in each element's spin–orbit energy is Hf +0.033, Co +0.063, Au +0.015. That splits what two elements cause together equally between them, and would add up to the first part if second order were exact.", "Orbital moments are means over a site's atoms, projected on orthogonalised (Löwdin) atomic orbitals, in second variation, and positive where parallel to the atom's spin.", "The dipolar part is summed over the spin density of the run without spin–orbit coupling. It leaves out each atom's field on itself, taking an atom to be all the points that lie nearest to it.", "In its projected form, r²SCAN sees the spin density only along the direction that is being tested, so a tilt of the spins away from that direction has no exchange field. Symmetry lets the spins cant when they lie along some of these directions. The projected form leaves out the energy of that canting, which can exceed the whole anisotropy, and reverse its sign.", "The finest k-mesh has 7,776 points. The directions' energies are summed on it by tetrahedra, which have no smearing but converge more slowly with the k-mesh. The density, the spin and orbital moments and the elements' shares have a Gaussian smearing of 0.1 eV. The PAW data and the cutoff, of 561 eV, are the defaults of the DFT code."]}, "run_times": {"this_property": ["r²SCAN single point (12 atoms, 288 k-points, spin-polarised): 63 s on 8 vCPUs (Intel Xeon).", "NumPy and SciPy, dipolar sum over the spin density: 6 s on 8 vCPUs (Intel Xeon).", "r²SCAN single point with force-theorem magnetic anisotropy, continued from the converged state, 2 runs (12 atoms, 288 k-points, spin-polarised): 8.1 min (2,304-point k-mesh for the non-self-consistent bands) and 19 min (7,776-point k-mesh for the non-self-consistent bands) on 8 vCPUs (Intel Xeon).", "Together these used 3.7 vCPU-hours."]}}